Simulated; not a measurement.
{"formula": "La2ScRhO6", "space_group": "P2_1/c", "property": "Seebeck coefficient against doping and temperature", "of": {"carriers": "holes"}, "method": {"name": "Boltzmann equation at a constant relaxation time, on r²SCAN's bands with spin–orbit coupling", "program": "The DFT code and BoltzTraP2 26.3.1", "known_error": "In our only tests with gaps over 1 eV in r²SCAN, on three oxides and TiCoSb, whose gaps reach 2.2 eV, it fell short of all 14 measured coefficients, typically by a third."}, "notes": ["BoltzTraP2 interpolated the bands from 277 k-points that symmetry leaves distinct, and misses further points near the edges by about 1 meV.", "Each mass is that of one parabolic band with as many holes and the same conductivity or Seebeck coefficient.", "The values without an axis are for grains of all orientations side by side. In so low a symmetry the axes are the conductivity's principal ones, which are found anew at each doping and temperature.", "While one sign of carrier conducts, the coefficient depends on how the relaxation time changes with energy, and not on its length. The second set of values has scattering in proportion to the density of states, which in doped crystals missed measurements by more, nearly always falling short, and sometimes had the wrong sign.", "Doping only moves the Fermi level in the static crystal's bands, which is crude at 10²¹ per cm³. Phonon drag and polarons are left out, and whether the crystal can be so doped or so heated isn't calculated.", "The remaining notes are on the crystal's structure and ground state.", "In our tests on compounds of Rh, Ir, Pd, Pt or Au with oxygen or a halogen, the gap in r²SCAN was typically 30 to 50% narrower than HSE06's, which may itself be too wide."], "caution": "Some of these results are doubtful; see the notes after them.", "structure": {"cell": {"a": 5.618, "b": 5.716, "c": 9.741, "beta": 124.95}, "sites": [["La", "4e", 0.2611, 0.0455, 0.7507], ["Sc", "2a", 0, 0, 0], ["Rh", "2d", 0.5, 0, 0.5], ["O", "4e", 0.1636, 0.0239, 0.2518], ["O", "4e", 0.255, 0.7062, 0.0472], ["O", "4e", 0.3422, 0.2083, 0.0461]], "relaxed_in": "r²SCAN", "starting_structure": "a guess, made by putting other elements into another crystal's structure, and relaxing or resizing it with learned potentials"}, "values": {"net_doping_per_cm3": [1e+18, 1e+19, 1e+20, 1e+21], "seebeck_coefficient_microvolt_per_K": {"300 K": [708, 510, 316, 144], "600 K": [803, 605, 408, 215], "900 K": [852, 654, 456, 261]}, "seebeck_coefficient_with_scattering_by_density_of_states_microvolt_per_K": {"300 K": [619, 421, 228, 61], "600 K": [733, 535, 338, 152], "900 K": [802, 603, 406, 215]}, "seebeck_coefficient_by_axis_microvolt_per_K": {"best conducting": {"300 K": [710, 512, 318, 148], "600 K": [812, 613, 416, 224], "900 K": [860, 661, 463, 267]}, "second": {"300 K": [719, 521, 328, 156], "600 K": [809, 611, 413, 219], "900 K": [854, 655, 457, 261]}, "third": {"300 K": [696, 497, 301, 126], "600 K": [785, 587, 389, 197], "900 K": [840, 642, 444, 250]}}, "conductivity_over_relaxation_time_1e18_per_ohm_m_s": {"300 K": [0.0055, 0.055, 0.54, 4.6], "600 K": [0.0033, 0.033, 0.33, 2.9], "900 K": [0.0024, 0.024, 0.24, 2.2]}, "conductivity_over_relaxation_time_by_axis_1e18_per_ohm_m_s": {"best conducting": {"300 K": [0.0061, 0.061, 0.6, 5.0], "600 K": [0.0038, 0.038, 0.38, 3.4], "900 K": [0.0029, 0.028, 0.28, 2.7]}, "second": {"300 K": [0.0053, 0.053, 0.52, 4.6], "600 K": [0.0034, 0.034, 0.34, 3.1], "900 K": [0.0025, 0.025, 0.25, 2.3]}, "third": {"300 K": [0.0052, 0.052, 0.51, 4.0], "600 K": [0.0027, 0.027, 0.27, 2.3], "900 K": [0.0018, 0.018, 0.18, 1.7]}}, "fermi_level_below_the_valence_band_top_eV": {"300 K": [-0.15, -0.09, -0.02, 0.05], "600 K": [-0.37, -0.25, -0.13, 0.0], "900 K": [-0.61, -0.43, -0.25, -0.07]}, "conductivity_mass_in_electron_masses": {"300 K": [5.1, 5.1, 5.2, 6.2], "600 K": [8.5, 8.5, 8.6, 9.6], "900 K": [12, 12, 12, 13]}, "seebeck_mass_in_electron_masses": {"300 K": [5.3, 5.3, 5.4, 5.8], "600 K": [5.5, 5.5, 5.5, 5.5], "900 K": [5.4, 5.4, 5.4, 5.3]}, "highest_power_factor_over_relaxation_time_1e10_W_per_m_K2_s": {"300 K": 9.5, "600 K": 14, "900 K": 15}, "doping_at_that_power_factor_per_cm3": {"300 K": 8e+20, "600 K": 1e+21, "900 K": 1e+21}, "seebeck_coefficient_at_that_power_factor_microvolt_per_K": {"300 K": 160, "600 K": 215, "900 K": 261}, "gap_of_these_bands_eV": 2.06}, "ground_state": {"method": "r²SCAN", "program": "dft", "energy_above_hull_meV_per_atom": 0, "magnetic_order": "none"}, "notes_on_the_results": {"notes": ["The holes are so heavy that they may hop rather than move in bands, which the calculation assumes.", "The bands have a gap of 2.06 eV, against a gap of 2.11 eV without spin–orbit coupling. r²SCAN puts empty f bands too low and filled ones too high, so these results would be unreliable if the narrow f bands of La lay near a band edge, which this calculation doesn't tell.", "Within 0.3 eV of their top, the valence bands have maxima at the zone-boundary point k = (0.5, 0.5, −0.5) (one valley), at the zone-boundary point k = (0.5, 0, 0) (one valley, 0.04 eV lower), at the zone-boundary point k = (0.5, 0.5, −0.5) (one valley, 0.07 eV lower), at Γ (one valley, 0.11 eV lower) and further off at other points. Here k is in the reciprocal axes of the conventional cell. Valleys with a barrier of under 15 meV between them count as one.", "The highest power factor is sought among the dopings of 10¹⁷ to 10²¹ per cm³ that give the coefficient the carriers' own sign, and leave the Fermi level within 0.5 eV of the gap. At 600 and 900 K it is still rising at one of those limits."]}, "run_times": {"this_property": ["r²SCAN+SOC single point with band energies, 3 runs (20 atoms, 36 k-points): from 26 s (bands at 48 k-points) to 79 s (bands at 195 k-points) on 16 vCPUs, summing to 2.3 min.", "BoltzTraP2, band interpolation and Boltzmann transport (20 atoms, 10 bands, 277 irreducible k-points): 6 s on 4 vCPUs (Intel Xeon).", "BoltzTraP2, band interpolation and search for valleys (20 atoms, 10 bands, 277 irreducible k-points): 3 s on 4 vCPUs (Intel Xeon).", "Together these used 38 vCPU-minutes."]}}